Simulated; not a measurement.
{"formula": "NaLiIrCl6", "space_group": "P-31c", "property": "magnetic ordering temperature, exchange couplings and magnons", "method": {"name": "r²SCAN linear response, with a classical Monte Carlo", "program": "The DFT code and UppASD 6.0.2"}, "notes": ["These values belong to the calculated collinear order, which may well not be the real one, and another order would have others.", "The spins are turned slightly, with all the electrons free to relax, and the energy is mapped on E = −Σ J e·e over pairs of unit vectors, so a positive J favours parallel spins.", "The Curie–Weiss temperature is much rougher than an ordering temperature, and can have the wrong sign where couplings compete.", "A coupling's neighbours are the number of such pairs that an atom of its first site has, on average.", "The values leave out spin–orbit coupling.", "The remaining notes are on the crystal's structure and ground state.", "Without a U, r²SCAN can turn an insulating oxide or halide with moments into a metal.", "The magnetic orders were compared without spin–orbit coupling, which is strong on Ir, and can change which is lowest.", "r²SCAN can give a metal moments that are too large, or that the real one lacks, and can choose the wrong order."], "caution": "Some of these results are doubtful; see the notes after them.", "structure": {"cell": {"a": 6.333, "c": 11.803}, "sites": [["Na", "2b", 0, 0, 0], ["Li", "2c", "1/3", "2/3", 0.25], ["Ir", "2d", "2/3", "1/3", 0.25], ["Cl", "12i", 0.0249, 0.3719, 0.637]], "relaxed_in": "r²SCAN", "starting_structure": "a calculated one from the Alexandria database"}, "values": {"curie_temperature_K": 56, "mean_field_temperature_K": 74, "curie_weiss_temperature_K": 74, "model_keeps_the_order": true, "magnon_bandwidth_meV": 55, "spin_wave_stiffness_meV_Å2": 223, "exchange_stiffness_pJ_per_m": 0.44, "mean_spins_with_what_they_induce_μB": {"Ir": 1.0}, "chief_couplings": [{"pair": "Ir–Ir", "distance_Å": 6.33, "neighbours": 6, "J_meV": 1.82}, {"pair": "Ir–Ir", "distance_Å": 6.94, "neighbours": 6, "J_meV": 1.75}, {"pair": "Ir–Ir", "distance_Å": 9.4, "neighbours": 6, "J_meV": -0.2}, {"pair": "Ir–Ir", "distance_Å": 11.33, "neighbours": 6, "J_meV": -0.14}, {"pair": "Ir–Ir", "distance_Å": 11.33, "neighbours": 6, "J_meV": -0.03}]}, "ground_state": {"method": "r²SCAN", "program": "dft", "energy_above_hull_meV_per_atom": 15, "magnetic_order": "ferromagnetic", "kind_of_order_is_decided_in_this_method": false}, "notes_on_the_results": {"notes": ["An oxide or a halide without a gap is often a false metal, whose couplings can be far from the real crystal's.", "In this calculation it is a metal.", "All of one atom's couplings add up to: Ir +19.1 meV. The model fades them out between 12 and 24 Å, and each sum is of the faded ones, though the chief couplings are given whole.", "In the model this order is stable against every small turn, so no spiral, canting or other order lies lower.", "Moments this small change their size as they turn, which the model leaves out, so the temperatures may be wrong by a factor of two or more.", "The magnons are from linear spin-wave theory without anisotropy. The higher magnons would be broadened by the electrons' spin flips. The model holds these small moments at a fixed size, so its magnons may be far off.", "The response is on a k-mesh of 320 points, with a smearing of 0.1 eV.", "A metal's distant couplings converge slowly. In our test on 142 metals of up to 16 atoms, by the force theorem, a k-mesh 1.5 times as fine, with the couplings faded out by 36 Å, changed the mean-field temperature by a median 1%. It changed those stiffnesses and magnon speeds that we would give as values by a median 3%, and one in ten by over 14%, and it reversed the order's stability against small turns in 9 of the metals.", "The remaining notes are on the crystal's structure and ground state.", "The gap with spin–orbit coupling isn't given, since it didn't pass our checks.", "The magnetic order is undecided, since the lowest states are too close to rank with confidence.", "The Ir ions lie on a symmetry axis and, by a rough count from the net moment, may have their d level partly filled. Uniform strains that split it led to no clearly lower state, but no run started from a Jahn–Teller distortion that alternates from ion to ion. So r²SCAN could have missed a gap that needs such a distortion, or an order of the orbitals or charges."]}, "run_times": {"this_property": ["r²SCAN single point (18 atoms, 48 k-points, spin-polarised, light settings): 24 s on 4 vCPUs (Intel Xeon).", "r²SCAN single point with exchange couplings (18 atoms, 320 k-points, spin-polarised): 4.2 min on 16 vCPUs (Intel Xeon).", "UppASD, classical Heisenberg Monte Carlo temperature scan with the model's ground state and spin waves (2 spins and 280 couplings per cell, supercells of some thousands of spins): 2.4 min on 2 vCPUs (AMD EPYC).", "Together these used 73 vCPU-minutes."]}}